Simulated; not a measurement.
{"formula": "Sr2CoO4", "space_group": "C2/m", "property": "Bader charges", "method": {"name": "r²SCAN+U (U = 2.3 eV on Co), with Bader's analysis of the density", "program": "our DFT code", "known_error": "In our tests on over 100 crystals, our DFT code's and VASP's mean charges of an element differed by 0.01 e in the median, and by about 0.3 e at most, in perchlorates, where our DFT code's match a calculation with all the electrons."}, "notes": ["Sites are numbered by element in the order of the structure's list, and are given only where an element's atoms differ by 0.05 e or more.", "A Bader charge is not an oxidation state: in a salt it's usually smaller, and in an alloy it also counts how the atoms share the space.", "Our own script averages the atoms' charges, and gives any maximum of the density on a bond between two like atoms of a non-metal or metalloid to those atoms.", "Electrons between the atoms, as in an electride, count as an atom's unless the density has a maximum there.", "The remaining notes are on the crystal's structure and ground state.", "r²SCAN+U can choose the wrong magnetic order, or give one to a crystal that really has none."], "caution": "The crystal's structure or ground state is in some doubt; see the notes after the results.", "structure": {"cell": {"a": 12.921, "b": 3.905, "c": 7.62, "beta": 107.19}, "sites": [["Sr", "4i", 0.3586, 0, 0.1753], ["Sr", "4i", 0.3583, 0, 0.683], ["Co", "2a", 0, 0, 0], ["Co", "2c", 0, 0, 0.5], ["O", "2b", 0, 0.5, 0], ["O", "2d", 0, 0.5, 0.5], ["O", "4i", 0.0005, 0, 0.766], ["O", "4i", 0.1528, 0, 0.5751], ["O", "4i", 0.1599, 0, 0.0818]], "relaxed_in": "r²SCAN+U (U = 2.3 eV on Co)", "starting_structure": "a calculated one from the Materials Project"}, "values": {"mean_charges_e": {"Sr": 1.6, "Co": 1.74, "O": -1.23}, "charges_of_unlike_sites_e": {"O1": -1.21, "O2": -1.24, "O3": -1.15, "O4": -1.27, "O5": -1.29}, "mean_basin_volumes_Å3": {"Sr": 16.1, "Co": 6.8, "O": 13.2}}, "ground_state": {"method": "r²SCAN+U", "program": "our DFT code", "energy_above_hull_meV_per_atom": 6, "magnetic_order": "ferromagnetic", "kind_of_order_is_decided_in_this_method": false}, "notes_on_the_results": {"notes": ["The remaining notes are on the crystal's structure and ground state.", "Another structure of this formula, one from the Materials Project in space group C2/m too but with its atoms arranged differently, lies 5 meV per atom below the crystal.", "The magnetic order is undecided, since the lowest states are too close to rank with confidence.", "The crystal comes out as a metal with its U, which suits insulators: a U favours moments, and an order of charges or orbitals that would open a gap can be missed."]}, "run_times": {"this_property": ["Our DFT code, r²SCAN+U single point with Bader charges (14 atoms, 640 k-points, spin-polarised): 48 s on 16 vCPUs (AMD EPYC)."]}}